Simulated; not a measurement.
{"formula": "Sc3Cu2Cd", "space_group": "P4/mmm", "property": "electric field gradients and quadrupole couplings", "method": {"name": "r²SCAN", "program": "dft", "known_error": "In our tests on 74 crystals, 83 quadrupole couplings of various elements lay typically 10% from the measured ones, and within 25% four times in five, though small ones can be far off."}, "notes": ["The gradients are for atoms at rest. Vzz is the tensor's principal value of largest size. A coupling is the size of eQVzz/h, for the isotope's tabulated quadrupole moment Q (Stone, IAEA, INDC(NDS)-0833, 2021). A site's number counts its element's sites in the structure's order."], "caution": "Some of these results are doubtful; see the notes after them.", "structure": {"cell": {"a": 3.27, "c": 10.414}, "sites": [["Sc", "1a", 0, 0, 0], ["Sc", "2g", 0, 0, 0.3054], ["Cu", "2h", 0.5, 0.5, 0.1558], ["Cd", "1d", 0.5, 0.5, 0.5]], "relaxed_in": "r²SCAN", "starting_structure": "a calculated one from the Alexandria database"}, "values": {"sites": {"Sc1": {"Vzz_1e21_V_per_m2": -0.19, "asymmetry": 0.0, "isotope": "45Sc", "quadrupole_coupling_size_MHz": 0.992, "highest_NQR_line_MHz": 0.213}, "Sc2": {"Vzz_1e21_V_per_m2": 0.27, "asymmetry": 0.0, "isotope": "45Sc", "quadrupole_coupling_size_MHz": 1.42, "highest_NQR_line_MHz": 0.304}, "Cu": {"Vzz_1e21_V_per_m2": 0.76, "asymmetry": 0.0, "Vzz_axis": "along c", "isotope": "63Cu", "quadrupole_coupling_size_MHz": 4.04, "highest_NQR_line_MHz": 2.02}, "Cd": {"Vzz_1e21_V_per_m2": -3.78, "asymmetry": 0.0}}}, "ground_state": {"method": "r²SCAN", "program": "dft", "energy_above_hull_meV_per_atom": 2, "magnetic_order": "none"}, "notes_on_the_results": {"notes": ["By Löwdin's projections, Cu's d orbitals hold 9.68 electrons, and dxy + dx²−y² − (dxz + dyz)/2 − dz² is −0.01, with z along the axis of Vzz. These counts move charge from anions to cations, so they compare only between sites with like neighbours, and to about 0.03 electron. A positive imbalance makes Vzz more positive, but uneven p orbitals, which aren't counted, often outweigh it.", "At Sc1, Sc2 and Cd, a coarser mesh of k-points may change the gradient by up to a quarter, or by 0.04 × 10²¹ V/m² where it is small."]}, "run_times": {"this_property": ["r²SCAN single point with electric field gradients (6 atoms, 3,528 k-points): 16 s on 16 vCPUs (Intel Xeon).", "r²SCAN single point with electric field gradients (6 atoms, 1,600 k-points): 23 s on 4 vCPUs (Intel Xeon).", "r²SCAN single point (6 atoms, 768 k-points): 15 s on 4 vCPUs (AMD EPYC).", "Together these used 6.8 vCPU-minutes."]}}